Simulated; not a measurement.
{"formula": "ZnIrF6", "space_group": "R-3", "property": "surface energy and band edges", "of": {"face": "(0 1 -1 2)", "termination": "F, with 2 F at 1.26 Å beneath it as cut"}, "method": {"name": "r²SCAN on a slab, with HSE06 for the band edges that are marked so", "program": "dft", "known_error": "Magnets with a gap are untested, and on ten faces of other crystals ionisation energies were on average 0.8 eV too low in r²SCAN and 0.4 eV off in HSE06, and up to 1.7 and 1.1 too low."}, "notes": ["The slab was started in the crystal's magnetic order, and no other was tried at the face.", "The band edges are the crystal's own, and leave out the face's states in the gap.", "The moments are sizes, for each element's outermost atoms, however deep those lie. Each is within a sphere whose radius is about 0.4 of its atom's shortest bond, so a change in that bond at the face changes the value by that alone.", "The cut parts a slightly buckled plane of atoms, and a face that ends in the whole plane can have very different values.", "The cut breaks 7.4 Zn–F (2.02 Å) bonds per nm², for the two new faces together.", "The slab's atoms weren't shaken in DFT, so any distortion that orders the orbitals at the face may have been missed. In our tests with a U on six faces whose ions have a choice of orbitals, shaking lowered two surface energies, by 12 and 23%.", "The slab is bare and stoichiometric. A learned potential (PET-OMat) chose its cut and starting positions, from which r²SCAN relaxed it, with its middle held. A reconstruction may have been missed.", "The remaining notes are on the crystal's structure and ground state.", "With spin–orbit coupling a gap in r²SCAN is usually too narrow, so it needn't be nearer the real one than the gap without.", "The magnetic orders were compared without spin–orbit coupling, which is strong on Ir, and can change which is lowest.", "r²SCAN can choose the wrong magnetic order, or give one to a crystal that really has none."], "caution": "Some of these results are doubtful; see the notes after them.", "values": {"surface_energy_J_per_m2": 0.34, "ionisation_energy_eV": 7.67, "electron_affinity_eV": 7.19, "ionisation_energy_hse06_eV": 9.43, "electron_affinity_hse06_eV": 7.33, "gap_at_face_eV": 0.37, "filled_surface_states_above_valence_top_eV": 0.1, "tensile_surface_stress_averaged_over_directions_N_per_m": 0.5, "outer_atoms_move_out_from_slab_middle_A": {"F": 0.07}, "moment_within_spheres_of_topmost_atoms_μB": {"Ir": 0.49}, "their_moment_within_spheres_in_the_crystal_μB": {"Ir": 0.52}}, "structure": {"cell": {"a": 4.993, "c": 13.801}, "sites": [["Zn", "3a", 0, 0, 0], ["Ir", "3b", 0, 0, 0.5], ["F", "18f", 0.0097, 0.3592, 0.2491]], "relaxed_in": "r²SCAN", "starting_structure": "a calculated one, made by putting other elements into a structure from the Materials Project or the Crystallography Open Database and relaxing it with the learned potential PET-OMat", "slab": {"atoms": 40, "thickness_A": 18.3, "surface_cell": {"a": 4.99, "b": 5.43, "gamma": 90.0}}}, "ground_state": {"method": "r²SCAN", "program": "dft", "energy_above_hull_meV_per_atom": 0, "magnetic_order": "ferromagnetic", "kind_of_order_is_decided_in_this_method": false}, "notes_on_the_results": {"notes": ["Those differ slightly, which adds to the error of any difference between the runs, and can by itself fail a check.", "HSE06 changes the step in potential across the face by 0.6 eV, far more than usual, so its band edges are less sure.", "The values leave out spin–orbit coupling, which takes the crystal's gap from 0.48 to 0.34 eV, and can move both band edges.", "The remaining notes are on the crystal's structure and ground state.", "The magnetic order is undecided, since the lowest states are too close to rank with confidence.", "Without a U, the gap in r²SCAN of a compound with moments on an open d shell can be several times too narrow.", "Spin–orbit coupling takes the ground state's largest spin moment from 0.52 to 0.30 μB."]}, "run_times": {"this_property": ["The learned potential PET-OMat, first guess at the structure, which DFT may not use (8 atoms): 12 s on 4 vCPUs (AMD EPYC).", "The learned potential PET-OMat, screening and relaxations of candidate slabs, 3 runs (at most 96 atoms): from 2.0 min (1 face) to 8.4 min (14 faces) on 16 vCPUs (AMD EPYC), summing to 13 min.", "r²SCAN relaxation in a fixed cell, 12 runs (spin-polarised, cell with vacuum): from 43 s (24 atoms, 25 k-points, 7 steps) to 5.0 min (80 atoms, 40 k-points, 5 steps) on 16 vCPUs, summing to 24 min.", "r²SCAN single point (24 atoms, 110 k-points, spin-polarised, cell with vacuum): 5 s on one H100 GPU.", "r²SCAN single point, 3 runs (8 atoms, spin-polarised): from 26 s (324 k-points) to 2.9 min (1,980 k-points) on 4 vCPUs, summing to 3.8 min.", "r²SCAN single point, 19 runs (spin-polarised): from 15 s (24 atoms, 25 k-points, cell with vacuum) to 9.0 min (40 atoms, 110 k-points, cell with vacuum) on 16 vCPUs, summing to 43 min.", "r²SCAN single point with band energies, 4 runs (spin-polarised, cell with vacuum): from 2.1 min (40 atoms, 121 k-points, bands at 14 k-points) to 8.3 min (80 atoms, 77 k-points, bands at 29 k-points) on 16 vCPUs, summing to 19 min.", "r²SCAN single point with band energies, 2 runs (8 atoms, bands at 1 k-point, spin-polarised): 8 s (81 k-points) and 11 s (6×6×6 k-mesh) on 4 vCPUs (AMD EPYC).", "HSE06 single point with band energies (8 atoms, 81 k-points, bands at 3 k-points, spin-polarised): 14 s on 16 vCPUs (AMD EPYC).", "HSE06 single point, 4 runs (spin-polarised, cell with vacuum): from 2.2 min (24 atoms, 25 k-points) to 9.9 min (48 atoms, 15 k-points) on 16 vCPUs (AMD EPYC), summing to 19 min.", "r²SCAN single point (40 atoms, 36 k-points, spin-polarised, cell with vacuum): 10 min on 16 vCPUs (AMD EPYC).", "r²SCAN relaxation in a fixed cell (24 atoms, 25 k-points, spin-polarised, cell with vacuum, 7 steps): 4.2 min on 16 vCPUs (AMD EPYC).", "Together these used 36 vCPU-hours and 5 s of an H100.", "These runs were for 5 cuts of its faces together."]}}